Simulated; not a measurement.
{"material": "amorphous Al₃₇Sr₃₀B₂₇Si₆ oxide", "family": "silicate glasses and oxynitrides", "design": {"base": "Al", "second": "Sr", "second_percent": 30, "third": "B", "third_percent": 27, "fourth": "Si", "fourth_percent": 6, "nitrogen": 0}, "nominal_atomic_percent": {"Al": 15.55, "B": 11.34, "O": 57.98, "Si": 2.52, "Sr": 12.61}, "method": "One cell of this glass, which learned potentials quenched from the melt and DFT then relaxed. One cell's values scatter about the glass's. Springs kept the hot anions from pairing. So fast a quench leaves more disorder than a real glass has, and the composition may really crystallise or unmix. VASP then calculated the cells in r²SCAN+rVV10 at one k-point, without spin. A cell counts as relaxed if no force is over 0.15 eV/Å. A learned potential proposes how the ions follow a strain or a field, and directions in which it slides are pinned. That can leave one cell's modulus a fifth too high. The moduli are Voigt's averages, an upper bound. Neighbours are counted within 1.32 times the cation's usual distance to its three nearest anions, and their means are over the cations. The mean bond length averages each kind of bond's median. The formation energy is from the elements' crystals and molecules, whose runs had their own cutoff and k-meshes, with no correction. The electrons' responses are plain r²SCAN's. The spectrum is of independent electrons on a finer mesh, with the empty bands raised by HSE06's shift. Tauc's line is fitted where α is 30,000 to 200,000 per cm, and no gap is given where it ends well below the cells' lowest transitions. The index is at 633 nm, from ε∞ in a finite field, with that spectrum's dispersion.", "check_against_measurements": {"summary": "Against measurements on dense films and bulk glasses of oxides and oxynitrides, this method's mean error, and its root-mean-square error in a change, were: density 1% low and 5% (45 cases); Young's modulus 18% low and 21% (29 cases); index 1% high and 3% (34 cases); dielectric constant κ 3% low and 37% (76 cases); Tauc gap 13% low and 23% (31 cases, and 1 with no value). Over amorphous materials of all sorts, they were 1% high and 2% for 50 bond lengths, and 1% high and 13% for 53 coordination numbers. No formation energy or thermal conductivity was compared.", "properties": {"density": {"bar": "met", "least_change_taken_as_resolved": "12%"}, "Young's modulus": {"bar": "missed, with an error in a change of 21% (23% among films), against a bar of 11% and 64% for predicting no change", "least_change_taken_as_resolved": "26%"}, "refractive index": {"bar": "missed, with an error in a change of 4.1% among films, against a bar of 3.5% and 19% for predicting no change", "least_change_taken_as_resolved": "7%"}, "dielectric constant κ": {"bar": "missed, with an error in a change of 37% (45% among films), against a bar of 15% and 90% for predicting no change", "least_change_taken_as_resolved": "57%"}, "Tauc gap": {"bar": "missed, with an error in a change of 23%, against a bar of 9% and 39% for predicting no change", "least_change_taken_as_resolved": "26%"}, "mean bond length": {"bar": "missed, with an error in a change of 2.7% among films, against a bar of 2% and 22% for predicting no change", "least_change_taken_as_resolved": "4%"}, "mean coordination number": {"bar": "missed, with an error in a change of 13% (15% among films), against a bar of 10% and 69% for predicting no change", "least_change_taken_as_resolved": "17%"}}}, "atoms_in_the_cell": {"Al": 16, "B": 12, "O": 59, "Si": 2, "Sr": 13}, "density_g_per_cm3": 3.218, "youngs_modulus_gpa": 55.903, "mean_coordination": 4.814, "mean_bond_length_angstrom": 2.091, "formation_energy_ev_per_atom": -3.097, "bulk_modulus_gpa": 49.304, "shear_modulus_gpa": 21.32, "failures": [], "structure_from_the_learned_potential": {"cubic_cell_side_angstrom": 11.176, "positions_angstrom": {"Al": [[8.839, 4.386, 10.594], [6.41, 6.819, 1.165], [6.609, 5.208, 4.801], [7.545, 1.66, 0.431], [6.027, 8.033, 3.984], [10.01, 2.763, 1.906], [6.734, 2.894, 9.095], [10.878, 0.619, 6.832], [6.024, 10.756, 5.37], [9.084, 5.42, 6.436], [9.725, 2.921, 8.169], [4.827, 8.257, 9.931], [0.735, 9.115, 7.898], [7.343, 3.738, 2.361], [9.636, 7.32, 8.628], [3.855, 6.562, 5.317]], "B": [[4.122, 2.395, 7.988], [7.965, 0.024, 7.012], [2.475, 8.648, 9.923], [10.724, 8.979, 2.39], [0.124, 4.936, 9.013], [2.812, 7.379, 7.701], [2.753, 5.355, 3.094], [4.37, 11.001, 3.188], [0.417, 10.872, 0.9], [11.015, 0.936, 4.008], [1.909, 0.167, 2.9], [8.836, 7.127, 0.059]], "O": [[10.249, 4.052, 9.508], [5.463, 6.906, 10.835], [3.02, 2.798, 0.771], [3.049, 10.548, 3.447], [5.823, 8.11, 8.319], [0.926, 10.607, 7.06], [1.672, 10.957, 1.53], [9.645, 8.908, 3.255], [9.081, 7.924, 10.167], [1.751, 7.937, 7.089], [3.51, 6.429, 7.066], [8.035, 7.577, 1.072], [1.308, 9.163, 9.569], [3.709, 2.157, 6.699], [5.175, 10.04, 9.563], [10.866, 1.444, 5.283], [0.497, 8.024, 2.34], [3.357, 5.831, 2.017], [6.87, 9.5, 4.532], [6.517, 3.753, 3.878], [2.503, 6.034, 4.305], [2.32, 1.59, 3.022], [8.981, 2.872, 0.375], [7.581, 4.618, 6.103], [7.388, 10.348, 7.972], [9.083, 3.969, 2.823], [7.195, 2.018, 2.084], [7.909, 0.04, 0.087], [9.357, 5.858, 0.188], [10.164, 1.41, 3.04], [2.361, 4.007, 3.185], [0.15, 0.439, 11.004], [4.45, 8.05, 4.726], [4.983, 5.266, 5.365], [5.726, 7.968, 2.274], [10.021, 3.963, 6.799], [10.241, 8.747, 7.864], [7.378, 4.475, 9.639], [3.32, 8.858, 10.953], [8.471, 6.647, 7.546], [7.215, 0.665, 6.055], [4.923, 0.456, 4.334], [8.155, 2.192, 8.359], [5.006, 10.808, 2.059], [5.258, 3.271, 8.197], [6.645, 5.067, 1.425], [10.122, 6.268, 5.319], [7.216, 6.77, 4.328], [10.626, 9.994, 1.39], [1.305, 4.414, 8.724], [6.19, 2.225, 10.628], [10.98, 6.21, 8.687], [3.526, 1.84, 9.076], [0.798, 11.142, 3.828], [9.292, 11.061, 6.85], [5.085, 10.242, 6.795], [10.888, 1.643, 8.211], [3.196, 7.752, 9.005], [0.509, 3.108, 1.49]], "Si": [[5.865, 9.722, 8.126], [2.023, 2.859, 2.028]], "Sr": [[4.296, 0.569, 11.078], [0.991, 5.346, 6.334], [9.781, 6.392, 2.887], [9.53, 10.534, 9.781], [4.678, 4.431, 0.072], [6.128, 5.755, 7.859], [9.037, 8.524, 5.593], [2.997, 8.297, 2.216], [4.326, 2.959, 4.555], [1.305, 2.312, 9.991], [8.548, 2.54, 4.98], [7.655, 9.984, 2.054], [2.907, 11.105, 5.918]]}}, "structure_relaxed_by_dft": {"cubic_cell_side_angstrom": 11.17, "positions_angstrom": {"Al": [[8.852, 4.379, 10.588], [6.39, 6.806, 1.17], [6.61, 5.204, 4.799], [7.541, 1.651, 0.428], [6.024, 8.03, 3.984], [10.001, 2.754, 1.898], [6.741, 2.883, 9.076], [10.877, 0.616, 6.822], [6.012, 10.757, 5.373], [9.081, 5.42, 6.445], [9.728, 2.907, 8.178], [4.828, 8.246, 9.923], [0.732, 9.108, 7.886], [7.334, 3.737, 2.358], [9.622, 7.325, 8.63], [3.852, 6.56, 5.314]], "B": [[4.117, 2.408, 7.981], [7.955, 0.055, 7.003], [2.477, 8.646, 9.923], [10.721, 8.983, 2.406], [0.135, 4.937, 9.012], [2.814, 7.367, 7.699], [2.76, 5.355, 3.085], [4.369, 10.992, 3.18], [0.407, 10.87, 0.897], [11.009, 0.931, 4.0], [1.906, 0.153, 2.891], [8.822, 7.123, 0.066]], "O": [[10.264, 4.033, 9.513], [5.474, 6.89, 10.816], [3.024, 2.792, 0.777], [3.046, 10.533, 3.44], [5.821, 8.11, 8.306], [0.927, 10.591, 7.036], [1.673, 10.95, 1.515], [9.639, 8.903, 3.269], [9.068, 7.927, 10.17], [1.742, 7.916, 7.088], [3.511, 6.411, 7.064], [8.016, 7.563, 1.085], [1.312, 9.165, 9.556], [3.693, 2.177, 6.69], [5.175, 10.037, 9.566], [10.89, 1.448, 5.278], [0.505, 8.028, 2.357], [3.351, 5.831, 1.997], [6.86, 9.5, 4.536], [6.532, 3.742, 3.887], [2.502, 6.041, 4.295], [2.313, 1.58, 3.027], [8.976, 2.86, 0.37], [7.581, 4.619, 6.103], [7.384, 10.359, 7.962], [9.075, 3.969, 2.809], [7.185, 2.017, 2.078], [7.904, 0.029, 0.095], [9.351, 5.852, 0.192], [10.144, 1.411, 3.044], [2.381, 4.0, 3.19], [0.126, 0.455, 11.002], [4.452, 8.052, 4.736], [4.98, 5.264, 5.349], [5.709, 7.959, 2.278], [10.017, 3.962, 6.816], [10.228, 8.753, 7.866], [7.403, 4.458, 9.613], [3.321, 8.837, 10.961], [8.459, 6.654, 7.544], [7.187, 0.694, 6.053], [4.914, 0.451, 4.332], [8.161, 2.157, 8.349], [5.008, 10.796, 2.051], [5.263, 3.274, 8.189], [6.612, 5.054, 1.428], [10.122, 6.261, 5.324], [7.216, 6.769, 4.327], [10.613, 9.994, 1.4], [1.329, 4.431, 8.725], [6.195, 2.218, 10.61], [10.954, 6.205, 8.686], [3.527, 1.856, 9.079], [0.785, 11.118, 3.807], [9.281, 11.077, 6.813], [5.071, 10.256, 6.801], [10.895, 1.633, 8.206], [3.205, 7.756, 8.995], [0.508, 3.108, 1.502]], "Si": [[5.863, 9.725, 8.124], [2.024, 2.856, 2.037]], "Sr": [[4.291, 0.572, 11.078], [0.995, 5.332, 6.328], [9.795, 6.388, 2.893], [9.513, 10.534, 9.773], [4.656, 4.42, 0.037], [6.127, 5.749, 7.863], [9.029, 8.522, 5.595], [2.993, 8.293, 2.23], [4.348, 2.943, 4.545], [1.31, 2.315, 9.989], [8.55, 2.547, 4.994], [7.66, 9.977, 2.06], [2.895, 11.133, 5.903]]}}, "run_times": ["melt and quench on the learned potential PET-MAD-S 1.6 (with VASP's single points, to correct its pressure), 6 runs (98 to 102 atoms): 8,747 to 10,978 s each on 4 vCPUs (AMD EPYC).", "r²SCAN+rVV10 relaxation in VASP, 6 runs (98 to 102 atoms): 200 to 1,417 s each on 16 vCPUs (AMD EPYC, Intel Xeon).", "r²SCAN response to a field in VASP, 4 runs (98 to 102 atoms): 1,292 to 2,056 s each on 16 vCPUs (AMD EPYC, Intel Xeon).", "r²SCAN+rVV10 force constants in VASP, 4 runs (98 to 102 atoms): 477 to 745 s each on 16 vCPUs (AMD EPYC, Intel Xeon).", "r²SCAN+rVV10 elastic constants in VASP, 6 runs (98 to 102 atoms): 741 to 1,561 s each on 16 vCPUs (AMD EPYC).", "HSE06 levels in VASP, 4 runs (98 to 102 atoms): 181 to 203 s each on 16 vCPUs (AMD EPYC).", "r²SCAN optical spectrum in VASP, 4 runs (98 to 102 atoms): 531 to 898 s each on 16 vCPUs (AMD EPYC)."]}